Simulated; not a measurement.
{"material": "amorphous In₉₀Zn₁₀ oxide", "family": "amorphous oxide semiconductors", "design": {"base": "In", "second": "Zn", "second_percent": 10, "third": null, "third_percent": 0, "fourth": null, "fourth_percent": 0}, "nominal_atomic_percent": {"In": 36.73, "O": 59.18, "Zn": 4.08}, "method": "One cell of this glass, which learned potentials quenched from the melt and DFT then relaxed. One cell's values scatter about the glass's. Springs kept the hot anions from pairing. So fast a quench leaves more disorder than a real glass has, and the composition may really crystallise or unmix. VASP then calculated the cells in r²SCAN+rVV10 at one k-point, without spin. A cell counts as relaxed if no force is over 0.15 eV/Å. A learned potential proposes how the ions follow a strain or a field, and directions in which it slides are pinned. That can leave one cell's modulus a fifth too high. The moduli are Voigt's averages, an upper bound. Neighbours are counted within 1.32 times the cation's usual distance to its three nearest anions, and their means are over the cations. The mean bond length averages each kind of bond's median. The formation energy is from the elements' crystals and molecules, whose runs had their own cutoff and k-meshes, with no correction. The electrons' responses are plain r²SCAN's. The spectrum is of independent electrons on a finer mesh, with the empty bands raised by HSE06's shift. Tauc's line is fitted where α is 30,000 to 200,000 per cm, and no gap is given where it ends well below the cells' lowest transitions. The index is at 633 nm, from ε∞ in a finite field, with that spectrum's dispersion.", "check_against_measurements": {"summary": "Against measurements on dense films and bulk glasses of oxides and oxynitrides, this method's mean error, and its root-mean-square error in a change, were: density 1% low and 5% (45 cases); Young's modulus 18% low and 21% (29 cases); index 1% high and 3% (34 cases); dielectric constant κ 3% low and 37% (76 cases); Tauc gap 13% low and 23% (31 cases, and 1 with no value). Over amorphous materials of all sorts, they were 1% high and 2% for 50 bond lengths, and 1% high and 13% for 53 coordination numbers. No formation energy or thermal conductivity was compared.", "properties": {"density": {"bar": "met", "least_change_taken_as_resolved": "12%"}, "Young's modulus": {"bar": "missed, with an error in a change of 21% (23% among films), against a bar of 11% and 64% for predicting no change", "least_change_taken_as_resolved": "26%"}, "refractive index": {"bar": "missed, with an error in a change of 4.1% among films, against a bar of 3.5% and 19% for predicting no change", "least_change_taken_as_resolved": "7%"}, "dielectric constant κ": {"bar": "missed, with an error in a change of 37% (45% among films), against a bar of 15% and 90% for predicting no change", "least_change_taken_as_resolved": "57%"}, "mean bond length": {"bar": "missed, with an error in a change of 2.7% among films, against a bar of 2% and 22% for predicting no change", "least_change_taken_as_resolved": "4%"}, "mean coordination number": {"bar": "missed, with an error in a change of 13% (15% among films), against a bar of 10% and 69% for predicting no change", "least_change_taken_as_resolved": "17%"}}}, "atoms_in_the_cell": {"In": 36, "O": 58, "Zn": 4}, "density_g_per_cm3": 6.7, "youngs_modulus_gpa": 96.878, "mean_coordination": 5.425, "mean_bond_length_angstrom": 2.15, "formation_energy_ev_per_atom": -1.756, "bulk_modulus_gpa": 90.964, "shear_modulus_gpa": 36.627, "failures": [], "structure_from_the_learned_potential": {"cubic_cell_side_angstrom": 10.984, "positions_angstrom": {"In": [[1.789, 6.619, 2.171], [2.057, 9.839, 7.477], [5.067, 9.729, 5.142], [10.158, 6.727, 4.271], [2.523, 5.388, 5.36], [4.665, 7.681, 7.27], [7.903, 8.482, 9.673], [4.703, 9.591, 1.636], [2.764, 0.96, 4.328], [6.454, 2.469, 8.54], [10.427, 8.834, 1.256], [7.767, 9.141, 3.027], [8.366, 3.806, 3.694], [2.018, 8.835, 4.307], [7.852, 10.346, 6.689], [6.19, 3.545, 0.719], [6.546, 1.147, 3.567], [1.568, 2.244, 7.606], [10.074, 4.548, 7.374], [10.973, 0.832, 2.202], [3.384, 3.717, 2.24], [7.224, 5.6, 9.352], [0.067, 10.875, 9.932], [3.322, 1.577, 10.333], [10.465, 7.629, 7.868], [1.35, 5.175, 10.129], [5.148, 6.356, 3.603], [0.413, 3.39, 4.219], [8.059, 0.26, 0.457], [9.387, 2.867, 9.922], [5.106, 10.287, 9.134], [4.004, 4.655, 8.484], [7.476, 6.82, 5.921], [5.54, 3.483, 5.251], [2.324, 8.768, 10.518], [9.603, 5.872, 0.75]], "O": [[9.718, 3.636, 5.521], [4.028, 4.456, 4.137], [3.178, 6.138, 9.775], [3.74, 10.072, 3.488], [0.787, 9.008, 8.993], [7.343, 2.43, 5.066], [3.067, 7.013, 3.862], [1.742, 3.475, 5.922], [4.316, 2.417, 0.955], [5.637, 4.168, 9.746], [1.9, 2.338, 3.014], [0.514, 7.091, 0.456], [3.576, 8.878, 8.722], [9.394, 9.763, 10.479], [3.5, 6.007, 6.977], [6.524, 10.74, 1.975], [8.619, 7.769, 1.432], [10.548, 4.335, 10.741], [3.315, 9.05, 6.009], [5.009, 5.295, 1.673], [5.588, 7.658, 5.259], [0.43, 8.023, 3.094], [6.919, 2.862, 2.492], [8.555, 8.016, 4.548], [7.47, 2.12, 10.568], [10.133, 1.325, 0.177], [2.475, 3.343, 9.228], [8.634, 8.717, 7.682], [5.161, 3.491, 7.209], [0.897, 5.445, 4.089], [0.613, 8.789, 6.131], [4.728, 1.502, 4.623], [6.14, 7.236, 10.371], [9.998, 2.406, 3.088], [1.816, 0.608, 9.045], [1.043, 10.749, 3.781], [5.833, 9.668, 7.218], [1.815, 0.601, 6.26], [2.044, 4.848, 1.208], [4.746, 1.285, 8.881], [0.536, 5.793, 8.21], [3.335, 7.909, 1.122], [8.261, 3.996, 8.438], [0.992, 10.188, 0.761], [10.56, 2.561, 8.126], [6.397, 6.532, 7.667], [9.543, 6.326, 6.325], [5.972, 8.012, 2.44], [3.776, 10.466, 10.95], [9.386, 0.315, 5.682], [6.731, 10.036, 10.305], [6.79, 5.214, 4.572], [9.071, 6.759, 9.595], [7.832, 1.158, 7.78], [9.464, 5.362, 2.844], [9.276, 10.456, 2.195], [7.649, 5.104, 0.488], [6.951, 10.362, 4.663]], "Zn": [[8.887, 2.041, 6.35], [4.424, 6.459, 0.181], [0.007, 10.543, 5.438], [6.876, 6.803, 1.164]]}}, "structure_relaxed_by_dft": {"cubic_cell_side_angstrom": 10.968, "positions_angstrom": {"In": [[1.804, 6.609, 2.14], [2.02, 9.819, 7.425], [5.08, 9.807, 5.156], [10.173, 6.736, 4.262], [2.52, 5.367, 5.328], [4.638, 7.689, 7.243], [7.865, 8.451, 9.687], [4.709, 9.57, 1.606], [2.772, 0.95, 4.299], [6.406, 2.468, 8.546], [10.411, 8.833, 1.251], [7.751, 9.114, 3.017], [8.358, 3.829, 3.723], [2.065, 8.808, 4.273], [7.828, 10.333, 6.74], [6.179, 3.536, 0.736], [6.588, 1.146, 3.584], [1.552, 2.23, 7.57], [10.066, 4.541, 7.358], [0.004, 0.843, 2.144], [3.405, 3.717, 2.243], [7.197, 5.581, 9.333], [0.022, 10.879, 9.851], [3.276, 1.581, 10.323], [10.431, 7.606, 7.846], [1.36, 5.152, 10.093], [5.172, 6.362, 3.635], [0.407, 3.378, 4.182], [8.026, 0.251, 0.458], [9.35, 2.884, 9.929], [5.061, 10.274, 9.147], [3.999, 4.665, 8.451], [7.491, 6.894, 5.967], [5.575, 3.472, 5.244], [2.279, 8.741, 10.481], [9.596, 5.876, 0.731]], "O": [[9.725, 3.625, 5.51], [4.051, 4.431, 4.138], [3.168, 6.154, 9.729], [3.755, 10.054, 3.464], [0.734, 9.005, 8.931], [7.381, 2.404, 5.103], [3.088, 6.981, 3.841], [1.72, 3.472, 5.895], [4.308, 2.414, 0.944], [5.607, 4.157, 9.743], [1.906, 2.333, 2.986], [0.535, 7.108, 0.414], [3.528, 8.872, 8.701], [9.347, 9.764, 10.429], [3.49, 6.008, 6.936], [6.514, 10.735, 2.0], [8.598, 7.762, 1.391], [10.553, 4.32, 10.748], [3.326, 9.062, 5.983], [5.039, 5.315, 1.68], [5.614, 7.713, 5.252], [0.454, 8.015, 3.056], [6.818, 2.93, 2.58], [8.577, 8.022, 4.531], [7.441, 2.115, 10.594], [10.109, 1.33, 0.165], [2.46, 3.345, 9.197], [8.52, 8.594, 7.636], [5.125, 3.469, 7.188], [0.907, 5.424, 4.03], [0.62, 8.712, 6.049], [4.756, 1.432, 4.659], [6.134, 7.203, 10.369], [9.954, 2.373, 3.081], [1.794, 0.607, 9.008], [1.046, 10.721, 3.715], [5.808, 9.676, 7.236], [1.85, 0.605, 6.217], [2.09, 4.842, 1.173], [4.704, 1.286, 8.876], [0.543, 5.782, 8.193], [3.325, 7.908, 1.105], [8.239, 3.987, 8.415], [0.967, 10.194, 0.701], [10.529, 2.556, 8.132], [6.333, 6.486, 7.653], [9.546, 6.31, 6.3], [5.972, 8.001, 2.438], [3.736, 10.463, 10.942], [9.543, 0.277, 6.074], [6.661, 9.983, 10.357], [6.803, 5.233, 4.617], [9.06, 6.733, 9.573], [7.779, 1.147, 7.837], [9.44, 5.377, 2.831], [9.264, 10.443, 2.197], [7.666, 5.052, 0.47], [7.021, 10.359, 4.696]], "Zn": [[8.908, 2.046, 6.428], [4.403, 6.443, 0.17], [10.96, 10.478, 5.306], [6.85, 6.735, 1.189]]}}, "run_times": ["melt and quench on the learned potential PET-MAD-S 1.6 (with VASP's single points, to correct its pressure), 5 runs (98 atoms): 3,172 to 5,233 s each on 16 vCPUs (AMD EPYC).", "r²SCAN+rVV10 relaxation in VASP, 6 runs (98 atoms): 1,559 to 4,232 s each on 16 vCPUs (AMD EPYC, Intel Xeon).", "r²SCAN response to a field in VASP, 4 runs (98 atoms): 1,906 to 2,828 s each on 16 vCPUs (AMD EPYC).", "r²SCAN+rVV10 force constants in VASP, 4 runs (98 atoms): 1,365 to 2,464 s each on 16 vCPUs (AMD EPYC).", "r²SCAN+rVV10 elastic constants in VASP, 6 runs (98 atoms): 2,351 to 3,482 s each on 16 vCPUs (AMD EPYC, Intel Xeon).", "HSE06 levels in VASP, 4 runs (98 atoms): 293 to 354 s each on 16 vCPUs (AMD EPYC, Intel Xeon).", "r²SCAN optical spectrum in VASP, 4 runs (98 atoms): 1,198 to 1,470 s each on 16 vCPUs (AMD EPYC, Intel Xeon).", "melt and quench on the learned potential PET-MAD-S 1.6 (98 atoms): 2,167 s on 16 vCPUs (Intel Xeon)."]}